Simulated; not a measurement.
{"formula": "Rh3Ir2Cu", "space_group": "P4/mmm", "property": "electric field gradients and quadrupole couplings", "method": {"name": "r²SCAN", "program": "dft", "known_error": "In our tests on 74 crystals, 83 quadrupole couplings of various elements lay typically 10% from the measured ones, and within 25% four times in five, though small ones can be far off."}, "notes": ["Spin–orbit coupling is left out, which can move the gradients at and beside Ir. In our tests it moved some heavy elements' by next to nothing, and Bi's in Bi₂Se₃ by over half."], "caution": "Some of these results are doubtful; see the notes after them.", "values": {"sites": null}, "structure": {"cell": {"a": 2.701, "c": 11.152}, "sites": [["Rh", "1a", 0, 0, 0], ["Rh", "2g", 0, 0, 0.3385], ["Ir", "2h", 0.5, 0.5, 0.1731], ["Cu", "1d", 0.5, 0.5, 0.5]], "relaxed_in": "r²SCAN", "starting_structure": "a calculated one from the Alexandria database"}, "ground_state": {"method": "r²SCAN", "program": "dft", "energy_above_hull_meV_per_atom": 31, "magnetic_order": "none"}, "notes_on_the_results": {"notes": ["The gradients are for atoms at rest. Vzz is the tensor's principal value of largest size, in 10²¹ V/m², and η its asymmetry. C_Q is the size of eQVzz/h, for ¹⁹¹Ir, which has spin 3/2 and Q = +816 mb (Stone, IAEA, INDC(NDS)-0833, 2021). A site's number counts its element's sites in the structure's order. None is given as a value, since a gradient at Ir didn't settle.", "The gradient at Ir didn't settle, since its Vzz of about −0.17 changes by 0.10 on a coarser mesh of k-points.", "Vzz at other sites: Rh1 −0.38, Rh2 +0.64, Cu +0.71. Vzz at Rh1 is unsure, since it changes much with the k-points.", "At another element's site that isn't called unsure, a coarser mesh of k-points may change the gradient by up to a quarter, or by 0.04 × 10²¹ V/m² where it is small."]}, "run_times": {"this_property": ["r²SCAN single point with electric field gradients (6 atoms, 4,840 k-points, 800 eV cutoff): 44 s on 16 vCPUs (AMD EPYC).", "r²SCAN single point with electric field gradients (6 atoms, 2,312 k-points, 800 eV cutoff): 72 s on 4 vCPUs (AMD EPYC).", "Together these used 17 vCPU-minutes."]}}